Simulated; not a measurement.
{"formula": "Ba3In2WO9", "space_group": "Immm", "property": "large polarons", "method": {"name": "r²SCAN, by Fröhlich's model and Feynman's solution of it, from the band masses, the Born charges and the vibrations at Γ", "program": "dft", "known_error": "In our tests on six simple semiconductors and halides, the electrons' coupling lay within 20% of the value that follows from measurements in five (listed by Devreese, arXiv:cond-mat/0004497) and was half of it in CuCl (whose measured phonon we took from memory), and holes, edges of d or f bands and compounds of Pb, Bi or Po weren't tested."}, "notes": ["Spin–orbit coupling is left out. Where an edge is made of the levels of In or W, other than s levels, it can change that carrier's mass severalfold, and the other values change with the mass.", "Masses are in electron masses, at the polar phonons' energy from each band edge, and α is the Fröhlich coupling. The model leaves out short-range forces, which can trap a carrier whatever its α.", "Here k is in the reciprocal vectors of the cell that is given.", "The remaining notes are on the crystal's structure and ground state.", "The gap in r²SCAN is typically 20 to 30% too narrow, by our tests."], "caution": "The crystal's structure or ground state is in some doubt; see the notes after the results.", "values": {"electron_frohlich_coupling": 5.32, "electron_polaron_binding_meV": 343, "electron_polaron_mass_m_e": null, "hole_frohlich_coupling": 4.52, "hole_polaron_binding_meV": 288, "hole_polaron_mass_m_e": null, "mean_longitudinal_polar_phonon_meV": 59}, "structure": {"cell": {"a": 5.891, "b": 8.334, "c": 17.685}, "sites": [["Ba", "4g", 0, 0.234, 0], ["Ba", "8l", 0, 0.2586, 0.3383], ["In", "2b", 0, 0.5, 0.5], ["In", "2c", 0.5, 0.5, 0], ["In", "4i", 0, 0, 0.1701], ["W", "4j", 0.5, 0, 0.3332], ["O", "4h", 0, 0.2424, 0.5], ["O", "8l", 0, 0.2694, 0.1714], ["O", "8m", 0.2495, 0, 0.0872], ["O", "8m", 0.2636, 0, 0.2563], ["O", "8m", 0.2713, 0, 0.4095]], "relaxed_in": "r²SCAN", "starting_structure": "a calculated one from the Materials Project"}, "ground_state": {"method": "r²SCAN", "program": "dft", "energy_above_hull_meV_per_atom": 0, "magnetic_order": "none"}, "notes_on_the_results": {"notes": ["ε∞ is 4.48 and ε₀ is 30.6, and 1/ε∞ − 1/ε₀, as a mean over directions, is 0.191. The longitudinal polar modes that screen most lie between 35 and 90 meV.", "Electrons, at the zone-boundary point k = (0, 0, 1): the conductivity mass is 2.7, and α uses ⟨√m⟩² = 3.2. Summed over the polar modes, α is 5.32, and with a mean phonon of 60 meV the length √(ħ/2mω) is 4.4 Å. The polaron is bound by 343 meV, and its mass is 19. With the band's anisotropy, the coupling adds to the polaron's mass, to first order, as α = 7.05 would in a round band. By direction and band, the masses run from about 1.1 to 12 or more, so one mass stands for them only roughly. The polaron's mass counts as no value, since at so strong a coupling it rises steeply with any error in α, and the carrier may trap itself. Another valley at a point near k = (0.41, 0.14, 0), 0.13 eV further from the gap, is left out.", "Holes, at Γ: the conductivity mass is 1.3, and α uses ⟨√m⟩² = 2.3. Summed over the polar modes, α is 4.52, and with a mean phonon of 60 meV the length √(ħ/2mω) is 5.2 Å. The polaron is bound by 288 meV, and its mass is 10. With the band's anisotropy, the coupling adds to the polaron's mass, to first order, as α = 8.01 would in a round band. By direction and band, the masses run from about 0.41 to 17 or more, so one mass stands for them only roughly. The polaron's mass counts as no value, since at so strong a coupling it rises steeply with any error in α, and the carrier may trap itself. Many carriers would lie further from the edge than the band was followed, so the conductivity mass and the polaron's mass are rough. At the zone-boundary point k = (0, 0, 1) the valence bands are within 0.05 eV of this edge, which a parabola with that conductivity mass wouldn't be, so the holes' values are rough.", "Each band within 0.12 eV of an edge is calculated out to 0.4 Å⁻¹ from it, and interpolated smoothly between the calculated directions. The conductivity mass is from the carriers' mean squared speed in those bands, by Boltzmann's weights. Their kT is set to two fifths of the phonons' energy, so that a parabolic band's current would be carried at that energy.", "For the coupling and the range of masses, a band is taken as a parabola in each direction, which understates α and the polaron's mass where it flattens further out. Where it doesn't reach the phonons' energy, the parabola is fitted where it comes nearest to that, and is rough. In the coupling, a split-off band counts by its Boltzmann factor at 300 K, or is left out if it's over 0.04 eV away and flat in some direction. A polaron's mass is the conductivity mass times the factor that Feynman's whole solution gives for the ellipsoid that best fits its band.", "The remaining notes are on the crystal's structure and ground state.", "Learned potentials relaxed some other structures of this formula and put them higher, and DFT didn't calculate them, so one may still be lower."]}, "run_times": {"this_property": ["r²SCAN DFPT Γ-point phonons, permittivity and Born charges with their ground state (30 atoms, 48 k-points, further k-points of its own for the field's response): 2.9 min on 16 vCPUs (Intel Xeon).", "r²SCAN single point with band energies, 4 runs (30 atoms, 24 k-points): from 8 s (bands at 17 k-points) to 24 s (bands at 56 k-points) on 16 vCPUs, summing to 64 s.", "r²SCAN single point with band energies (30 atoms, 24 k-points, bands at 9 k-points): 28 s on 4 vCPUs (Intel Xeon).", "r²SCAN single point with band energies (30 atoms, 24 k-points, bands at 169 k-points): 3.6 min on 4 vCPUs (Intel Xeon).", "Together these used 80 vCPU-minutes."]}}